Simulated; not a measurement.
{"formula": "Er5Co2Te2", "space_group": "Cmcm", "property": "magnetic ground state among collinear orders", "method": {"name": "r²SCAN", "program": "our DFT code", "known_error": "On metals of V to Ni other than oxides and halides in our tests, it told rightly whether a magnet has a net moment or is an antiferromagnet in 82 of 96, made strong magnets' net moments 14% too large on average, and gave moments to 13 of 22 that have no magnetic order. Its competing phases and elements may have used any of our builds. Put on one zero, their energies agreed within 0.13 meV per atom in nine of ten, but about one magnetic run in fifty ended in another state."}, "notes": ["The moments are spins alone, and a site's is that within a sphere whose radius is about 0.4 of its atom's shortest bond.", "A label such as Er1 counts that element's sites, in the structure's order.", "The polarisation is averaged over about 0.1 eV.", "Moments that are too large can reverse the polarisation's sign, as they do in iron.", "Er is calculated as trivalent, with its 4f electrons held in the core, so their moment and levels are left out. Its PAW file is pslibrary's, regenerated with an added f projector that was set by agreement with VASP.", "In our tests r²SCAN made most magnetic metals' net moments too large, a few by over half. A weak moment can be several times too large, and even a large one may not be real.", "The runs with spin–orbit coupling and without it were VASP's, in r²SCAN, since our DFT code can't add it with our PAW files that hold 4f electrons in the core."], "caution": "Some of these results are doubtful; see the notes after them.", "values": {"magnetic_order_without_4f_moments": "ferrimagnetic", "kind_of_order_is_decided_in_this_method": false, "net_moment_without_4f_moments_μB_per_formula_unit": 0.07, "magnetisation_without_4f_moments_T": 0.004, "site_moments_without_4f_moments_μB": {"Er1": -0.16, "Er2": -0.1, "Er3": -0.12, "Co1": 0.96, "Co2": 1.03}, "spin_polarisation_at_fermi_level_percent_without_4f_moments": 6, "list_of_orders": [{"order": "parallel spins on Co1 and Co2", "energy_meV_per_magnetic_atom": 0}, {"order": "spins opposed in none of the Co1–Co2 pairs at 6.16 Å and half of the Co2–Co2 pairs at 7.86 Å", "energy_meV_per_magnetic_atom": 3.4}, {"order": "spins opposed in all of the Co1–Co2 pairs at 6.16 Å and half of the Co2–Co2 pairs at 7.86 Å", "energy_meV_per_magnetic_atom": 3.8}]}, "structure": {"cell": {"a": 3.887, "b": 15.012, "c": 14.832}, "sites": [["Er", "4c", 0, 0.1055, 0.25], ["Er", "8f", 0, 0.2418, 0.6317], ["Er", "8f", 0, 0.4627, 0.1254], ["Co", "4c", 0, 0.3238, 0.25], ["Co", "4c", 0, 0.9132, 0.25], ["Te", "8f", 0, 0.119, 0.0381]], "relaxed_in": "r²SCAN", "starting_structure": "a calculated one from the Materials Project"}, "ground_state": {"method": "r²SCAN", "program": "our DFT code", "energy_above_hull_meV_per_atom": 0}, "notes_on_the_results": {"notes": ["By their coarse meshes of k-points, the list's energies can be several meV off.", "The magnetic order is undecided, since the lowest states are too close to rank with confidence. The values are for one of them. The sites' moments are largely cancelled by an opposed spin that is spread over the other atoms and between them.", "This is the lowest state found from 19 collinear starts. The list's distances and energies, per Co, are from rougher runs with fewer k-points, on the structure relaxed from parallel spins. With the full k-points, and relaxed only where that promised a gain, the best other state whose large spins aren't parallel lies 3.6 meV per Co higher. The list leaves out further states, from +4.8 up.", "Its bands and formation energy have no values with spin–orbit coupling, since the run with it ended with other moments than the run without, which may or may not be the coupling's doing.", "The sizes of their spin moments in μB with the coupling, and in brackets without it, are: Co 0.09 (1.00), net 0.02 (0.05) per formula unit."]}}